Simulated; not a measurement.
{"formula": "La2Pt3Ga4Sn", "space_group": "P-4m2", "property": "plasma frequency and Fermi velocity", "method": {"name": "r²SCAN", "program": "The DFT code and BoltzTraP2 26.3.1", "known_error": "In our tests on 28 metals, its plasma frequencies missed the measured ones by 13% in the median and were mostly too high, most of all in the magnets Fe and FeSn, at 1.7 and 2.6 times the measured."}, "notes": ["BoltzTraP2 interpolated the bands from 1650 irreducible k-points. The sums over the Fermi surface are at 300 K, without spin–orbit coupling. The plasma frequency is Drude's, unscreened. All electrons are taken to have one mean free path λ, which isn't calculated. Correlations that make electrons heavier are left out."], "values": {"plasma_frequency_eV": 4.29, "rms_fermi_velocity_1e5_m_per_s": 5.32, "resistivity_times_mean_free_path_1e-16_ohm_m2": 15.5, "lowest_plasma_frequency_eV": 2.27, "highest_plasma_frequency_eV": 5.0, "resistivity_times_mean_free_path_along_best_axis_1e-16_ohm_m2": 11.7, "resistivity_times_mean_free_path_along_worst_axis_1e-16_ohm_m2": 44.0}, "structure": {"cell": {"a": 4.368, "c": 10.673}, "sites": [["La", "2g", 0, 0.5, 0.2617], ["Pt", "1a", 0, 0, 0], ["Pt", "2g", 0, 0.5, 0.622], ["Ga", "1c", 0.5, 0.5, 0.5], ["Ga", "1d", 0, 0, 0.5], ["Ga", "2g", 0, 0.5, 0.8518], ["Sn", "1b", 0.5, 0.5, 0]], "relaxed_in": "r²SCAN", "starting_structure": "a calculated one from the Alexandria database"}, "ground_state": {"method": "r²SCAN", "program": "dft", "energy_above_hull_meV_per_atom": 38, "magnetic_order": "none"}, "notes_on_the_results": {"notes": ["The plasma frequency is 5.00 eV in the ab plane and 2.27 along c, with a root mean square of 4.29. On their own k-mesh, these sums have 0.51 states per eV and atom at the Fermi level.", "The resistivity times λ is 11.7 × 10⁻¹⁶ Ω m² in the ab plane and 44.0 along c, with a harmonic mean of 15.5."]}, "run_times": {"this_property": ["r²SCAN single point with band energies (10 atoms, 256 k-points, bands at 50 k-points): 31 s on 4 vCPUs (AMD EPYC).", "r²SCAN single point with band energies, 9 runs (10 atoms, 256 k-points): from 11 s (bands at 105 k-points) to 38 s (bands at 825 k-points) on 16 vCPUs (AMD EPYC), summing to 4.2 min.", "BoltzTraP2, band interpolation and Boltzmann transport, 5 runs (10 atoms, 7 bands): from 4 s (50 irreducible k-points) to 21 s (1,650 irreducible k-points) on 4 vCPUs (AMD EPYC), summing to 40 s.", "Together these used 73 vCPU-minutes."]}}